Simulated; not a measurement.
{"defect": "interstitial H", "place": "1.2 Å into the Si from interface 1, the upper (110) face of Si under SiO₂", "stack": "HfO₂/SiO₂ on Si(110)", "series": ["interstitial H in a stack of HfO₂/SiO₂ on Si(110), by its depth at interface 1, the upper (110) face of Si under SiO₂"], "model": "The clean cell has 290 atoms and is 10.9 × 11.5 Å in the plane. It repeats 15 Å of Si, 5 Å of amorphous SiO₂, 10 Å of amorphous HfO₂ and 5 Å of amorphous SiO₂, with no vacuum. The cell is a periodic stack of 15 Å of Si(110), at its own r²SCAN lattice in the plane, and 10 Å of amorphous HfO₂, of about 8.9 g/cm³, with 5 Å of amorphous SiO₂ between them on each side. The channel's two faces have 20 Si–O and 4 Si–H bonds. The film has just enough oxygen to close every shell. The learned potentials NEP89 and PET-MAD melted the film and cooled it over about 160 ps, with restraints that kept the faces' chosen bonds, the layers and a small dipole, and kept it from crystallising. It was chosen from several such quenches for a clean gap and a weak field in the channel, in r²SCAN. r²SCAN made and undid 24 defects in it, to let it settle, and relaxed its atoms and its period. A real interface has many local structures, and this is only one model.", "method": "Plane-wave PAW DFT in our DFT code, with waves that fade out about a cutoff of 510 eV and end at 561, the one k-point (¼, ¼, ¼) and 0.01 eV of Gaussian smearing. The meta-GGA r²SCAN and the screened hybrid HSE06 each relaxed all the atoms, at a fixed lattice. The learned potential PET-MAD, which knows no charge, relaxed 74 starts near this site and proposed 24 forms. Rough neutral single points, and then the relaxed states' orbitals, suggested which charges could be stable with the Fermi level between about -1.6 and 2.7 eV on HSE06's scale below. No charge past ±4 was tried, nor past ±2 in a cell that differs from the clean one only by an O atom or an added H. r²SCAN relaxed the likeliest forms, and some that were built by rule, with the charge +1, 0 or −1. In each charge that it held, it also relaxed any new form among the lowest two that another learned potential found from those forms and 32 or more distortions. That search had two rounds, whose starts and forms are counted together, repeats included. The second had more and other distortions, and handed up to twice as many forms to r²SCAN. HSE06 relaxed the lowest of them and further starts, with the charge +1, 0 or −1. Each charge's lowest state was then solved again, in every functional, with a free spin and a search for lower electronic states. A charge counts only if it stays at the defect. Its periodic images are removed by this study's own solution of Komsa and Pasquarello's model, with a Gaussian charge and a fitted dipole between layers of calculated permittivity, lined up at the far atoms. As a check, HSE06 relaxed each state again in a cell of twice the area, without that search. A layer's band edges are calculated apart, in the same functional on a k-mesh, and lined up by the potential at its inner atoms. They are the bulk material's, and lack a thin layer's confinement, though a monolayer's are those of the lone sheet. A crystal's have r²SCAN's shift from spin–orbit coupling, which nothing else has, and a glass's lie in the tails of its bands. No energy has vibrations or temperature.", "known_errors": "Against 10 measured levels of dangling bonds at Si and SiC under SiO₂, HSE06 was 0.58 eV off on average (28% of the gap). That failed our check, as it did no better between like cases than predicting no change. On Si its +1/0 levels were on average 0.31 eV too low (28%), and its 0/−1 levels 0.13 eV too high (12%). On SiC those of a C adatom over a second-layer C, which may not be the measured centre, were 2.01 eV too high (62%). Against 46 measured levels of main-group defects in bulk crystals, placed in the middle of such stacks' channels, HSE06 gave a value for 43, and was 0.13 eV off on average (7% of the gap). That missed our marks, but beat predicting no change between like cases. Against 24 measured levels of transition metals placed likewise, HSE06 was 0.18 eV off on average (13% of the gap). That passed our check. Against 9 measured levels in insulators, which are less surely assigned, HSE06 gave a value for 7, and was 0.54 eV off on average (8% of the insulator's calculated gap), mostly too low. That missed our marks, but beat predicting no change between like cases. Against 36 measured valence offsets at insulators, HSE06 was 0.73 eV off on average (36% of their size), mostly too low. That missed our marks, but beat predicting no change between like cases. HSE06's isotropic hyperfine couplings were a median of 22% from 9 measured ones. That missed our marks, but beat predicting no change between like cases. This stack's HSE06 barrier for holes from Si into amorphous SiO₂, as a mean over its interfaces, is 0.91 eV (20%) under the median of 4 laboratories' measurements. This stack's HSE06 barrier for holes from amorphous HfO₂ into amorphous SiO₂, as a mean over its interfaces, is 0.26 eV (25%) under the median of 2 laboratories' measurements. This stack's HSE06 barrier for electrons from the valence edge of Si into amorphous SiO₂, as a mean over its interfaces, is 0.33 eV (8%) under the median of 2 laboratories' measurements. A 4×4 k-mesh moved r²SCAN's formation energies of seven defects by up to 0.03 eV (about 1%) in a stack on Si that is 12 Å wide, and a Si vacancy's by 0.18 eV (about 5%) in one of 11 Å. The search for forms had one round unless the method says two, and it can miss a lower one, above all in a glass. After one round, a harder search put some charge over 0.1 eV lower in r²SCAN in 18 of 70 random defects, by 0.55 eV on average (19% of those formation energies) and up to 1.3. After two, a third round did so in 8 of 50 others, by 0.47 eV on average (23% of those formation energies) and up to 1.0. A state with fewer than two unpaired electrons had our DFT code's light search for lower electronic states, and its standard one lowered none of 180 such states. In 139 defects, VASP's r²SCAN levels on the same structures differed by 0.02 eV on average (0.8% of the first layer's HSE06 gap).", "notes": ["In charge +1 it lies 1.2 Å into the amorphous SiO₂ from interface 1, the upper (110) face of Si under SiO₂.", "In charge −1 it lies 0.2 Å into the Si from interface 1, the upper (110) face of Si under SiO₂."], "conventions": "Edges, levels and orbitals count from each functional's own valence edge of Si, where that layer comes nearest to the defect. A formation energy has the Fermi level there, and exchanges atoms with H₂ molecules. Atoms keep their numbers in the clean stack. The near atoms' places count from the defect's centre, with z across the layers. Each is at its periodic image nearest that, so a bond may cross the cell's edge. An IAO charge is an atom's charge in our DFT code's intrinsic atomic orbitals. A distortion includes any shift of whole layers against each other, which so small a cell can exaggerate.", "band_edges_eV": {"HSE06": {"Si": {"valence": 0.0, "conduction": 1.13}, "amorphous SiO₂": {"valence": -3.54, "conduction": 3.93}, "amorphous HfO₂": {"valence": -2.86, "conduction": 2.7}}, "HISS": {"Si": {"valence": 0.0, "conduction": 1.41}, "amorphous SiO₂": {"valence": -4.05, "conduction": 4.5}, "amorphous HfO₂": {"valence": -3.24, "conduction": 3.12}}, "TASK": {"Si": {"valence": 0.0, "conduction": 1.0}, "amorphous SiO₂": {"valence": -3.37, "conduction": 5.13}, "amorphous HfO₂": {"valence": -2.6, "conduction": 2.72}}, "r²SCAN": {"Si": {"valence": 0.0, "conduction": 0.76}, "amorphous SiO₂": {"valence": -2.96, "conduction": 3.4}, "amorphous HfO₂": {"valence": -2.37, "conduction": 2.07}}, "G₀W₀ from HSE06, in the bulk crystal, on HSE06's scale, with no like correction to the defect's levels": {"known_error": "G₀W₀'s edges aren't shown to be better than the hybrids'. It has no vertex terms or vibrations, its gap of Si is 1.41 eV, or 26% over the 1.12 measured at room temperature, and a start from r²SCAN made seven crystals' gaps 6 to 15% narrower.", "Si": {"valence": -0.55, "conduction": 0.86}}}, "lowest held charges as the Fermi level rises through the gap of Si": {"HSE06": ["+1", "−1"], "HISS": ["+1", "0", "−1"], "TASK": ["+1", "0", "−1"], "r²SCAN": ["+1", "0", "−1"]}, "charge_transition_levels": [{"charges": "+1/0", "eV": {"HSE06": 1.03, "HISS": 1.17, "TASK": 0.71, "r²SCAN": 0.61}, "against Si": {"in the gap": ["HSE06", "HISS", "TASK", "r²SCAN"]}, "in_HSE06": {"both_charges_can_be_the_lowest": false, "mass_weighted_distortion_angstrom_root_u": 7.6, "note": "The two charges differ in their bonds, so the distortion and any relaxation energy include that rebonding, which may have a barrier.", "from the edges of Si, eV": {"over_valence": 1.03, "under_conduction": 0.1}, "from the edges of amorphous SiO₂, eV": {"over_valence": 4.57, "under_conduction": 2.91}, "from the edges of amorphous HfO₂, eV": {"over_valence": 3.88, "under_conduction": 1.67}, "at the fixed atoms of charge 0": {"vertical_level_eV": 0.53, "relaxation_energy_eV": 0.5}, "eV in a cell of twice the area": 1.02}}, {"charges": "+1/−1", "eV": {"HSE06": 1.0, "HISS": 1.24, "TASK": 0.73, "r²SCAN": 0.68}, "against Si": {"in the gap": ["HSE06", "HISS", "TASK", "r²SCAN"]}, "in_HSE06": {"both_charges_can_be_the_lowest": true, "mass_weighted_distortion_angstrom_root_u": 7.3, "that without the shift of the whole Si against the rest": 6.4, "note": "The two charges differ in their bonds, so the distortion and any relaxation energy include that rebonding, which may have a barrier.", "from the edges of Si, eV": {"over_valence": 1.0, "under_conduction": 0.12}, "from the edges of amorphous SiO₂, eV": {"over_valence": 4.54, "under_conduction": 2.93}, "from the edges of amorphous HfO₂, eV": {"over_valence": 3.86, "under_conduction": 1.7}, "eV in a cell of twice the area": 1.01}}, {"charges": "0/−1", "eV": {"HSE06": 0.98, "HISS": 1.31, "TASK": 0.74, "r²SCAN": 0.74}, "against Si": {"in the gap": ["HSE06", "HISS", "TASK", "r²SCAN"]}, "in_HSE06": {"both_charges_can_be_the_lowest": false, "mass_weighted_distortion_angstrom_root_u": 6.5, "that without the shift of the whole Si against the rest": 5.8, "note": "The two charges differ in their bonds, so the distortion and any relaxation energy include that rebonding, which may have a barrier.", "from the edges of Si, eV": {"over_valence": 0.98, "under_conduction": 0.15}, "from the edges of amorphous SiO₂, eV": {"over_valence": 4.52, "under_conduction": 2.96}, "from the edges of amorphous HfO₂, eV": {"over_valence": 3.83, "under_conduction": 1.72}, "at the fixed atoms of charge −1": {"vertical_level_eV": 0.22, "relaxation_energy_eV": 0.76}, "eV in a cell of twice the area": 1.01}}], "U = E(q+1) + E(q−1) − 2E(q), in eV, by q": {"0": {"HSE06": -0.05, "HISS": 0.15, "TASK": 0.03, "r²SCAN": 0.12}}, "charge_states": [{"charge": "+1", "formation_energy_eV": {"HSE06": 0.05, "HISS": -0.15, "r²SCAN": 0.38}, "in_HSE06": {"net_spin_moment_mu_B": 0, "atoms": [{"atom": "H291", "bonds_angstrom": {"O98": 0.968}, "iao_charge": 0.44}], "new_bonds_angstrom": {"O98–H291": 0.97}, "largest_move_of_a_host_atom_angstrom": {"within 5 Å": 0.17, "beyond": 0.06}, "included_correction_for_periodic_images_eV": 0.04, "near_atoms_angstrom": {"Si85": [-0.8, 0.33, 0.83], "Si77": [0.67, 0.4, -1.2], "O97": [-0.08, 0.6, 2.32], "Si93": [-2.03, -1.76, 0.8], "Si76": [2.01, -1.49, -1.49], "Si92": [-1.96, 2.34, 0.49], "Si66": [-0.51, 0.42, -3.26], "Si75": [2.16, 2.28, -1.39], "Si88": [-0.48, -3.48, 0.39], "O99": [2.95, -0.9, 1.8], "O100": [0.89, -3.29, 1.35], "Si87": [3.48, -1.34, 0.25], "Si82": [-3.13, -1.59, -1.33], "Si73": [0.77, -3.48, -1.56], "H291": [2.35, 2.19, 2.37], "Si68": [-1.84, -1.53, -3.3], "O98": [3.14, 1.8, 1.96]}}, "change of HSE06's formation energy in a cell of twice the area, eV": 0.01, "higher_forms_without_the_electronic_search": {"HSE06": [{"eV_higher": 0.23, "net_spin_moment_mu_B": 0, "new_bonds_angstrom": {"Si77–H291": 1.71, "Si85–H291": 1.66}, "broken_bonds_angstrom": {"Si77–Si85": 3.32}}], "r²SCAN": [{"eV_higher": 0.08, "net_spin_moment_mu_B": 0, "new_bonds_angstrom": {"Si86–H291": 1.48, "Si91–O98": 1.62, "Si136–O252": 1.8}, "broken_bonds_angstrom": {"Si86–Si91": 3.05, "O98–Si136": 3.2}}, {"eV_higher": 0.43, "net_spin_moment_mu_B": 0, "new_bonds_angstrom": {"Si86–H291": 1.47}, "broken_bonds_angstrom": {"Si86–Si91": 3.43}}, {"eV_higher": 0.59, "net_spin_moment_mu_B": 0, "new_bonds_angstrom": {"O102–H291": 0.99}}, {"eV_higher": 0.65, "net_spin_moment_mu_B": 0, "new_bonds_angstrom": {"O97–H291": 1.0}}, {"eV_higher": 1.0, "net_spin_moment_mu_B": 0, "new_bonds_angstrom": {"Si77–O97": 1.68, "Si254–H291": 1.52}, "broken_bonds_angstrom": {"Si77–Si85": 3.2, "O97–Si254": 4.22}}, {"eV_higher": 1.42, "net_spin_moment_mu_B": 0, "new_bonds_angstrom": {"Si85–O196": 1.88, "Si93–O97": 1.65, "O196–H291": 1.01, "Si230–Si254": 2.38}, "broken_bonds_angstrom": {"Si85–Si93": 3.07, "O97–Si254": 3.32, "O174–Hf241": 3.17, "O196–Si230": 3.74}}]}}, {"charge": "0", "formation_energy_eV": {"HSE06": 1.08, "HISS": 1.02, "r²SCAN": 0.99}, "in_HSE06": {"net_spin_moment_mu_B": 1, "atoms": [{"atom": "H291", "bonds_angstrom": {"Si85": 1.528}, "iao_charge": -0.12}, {"atom": "Si77", "bonds_angstrom": {"Si66": 2.295, "Si76": 2.296, "Si75": 2.317}, "bond_angles_degrees": [109.7, 115.3, 118.9], "iao_charge": -0.04, "iao_charge_in_the_clean_stack": -0.04}, {"atom": "Si85", "bonds_angstrom": {"H291": 1.528, "O97": 1.651, "Si92": 2.35, "Si93": 2.356}, "bond_angles_degrees": [95.5, 103.3, 106.3, 106.8, 117.1, 124.7], "iao_charge": 0.64, "iao_charge_in_the_clean_stack": 0.55}], "new_bonds_angstrom": {"Si85–H291": 1.53}, "broken_bonds_angstrom": {"Si77–Si85": 3.47}, "largest_move_of_a_host_atom_angstrom": {"within 5 Å": 0.62, "beyond": 0.15}, "hirshfeld_spins": {"Si77": 0.4, "Si85": 0.1}, "hyperfine_couplings_MHz": [{"atom": "Si77", "isotope": "Si-29", "isotropic": -250.5, "principal_values": [-369.1, -191.8, -190.4]}, {"atom": "Si85", "isotope": "Si-29", "isotropic": -142.3, "principal_values": [-176.0, -126.3, -124.8]}, {"atom": "Si65", "isotope": "Si-29", "isotropic": -39.6, "principal_values": [-45.5, -37.6, -35.8]}, {"atom": "H291", "isotope": "H-1", "isotropic": -17.7, "principal_values": [-33.6, -31.9, 12.6]}], "localised_orbitals": [{"eV": 0.55, "spin": "up", "filling": 1.0, "share_on_the_near_atoms": 0.68, "largest_shares": {"Si77": 0.31, "H291": 0.11, "Si85": 0.06}}], "included_correction_for_periodic_images_eV": 0.0, "near_atoms_angstrom": {"H291": [0.0, 0.0, 0.0], "Si85": [-1.03, 0.25, 1.1], "Si77": [1.01, 0.51, -1.7], "O97": [-0.18, 0.5, 2.5], "Si93": [-2.12, -1.82, 0.87], "Si76": [2.12, -1.49, -1.54], "Si92": [-1.96, 2.33, 0.51], "Si66": [-0.48, 0.44, -3.43], "Si88": [-0.5, -3.48, 0.4], "O99": [2.96, -0.88, 1.79], "Si75": [2.34, 2.4, -1.44], "O100": [0.85, -3.33, 1.38], "Si82": [-3.1, -1.6, -1.33], "Si87": [3.52, -1.31, 0.27], "Si73": [0.79, -3.43, -1.55], "Si68": [-1.79, -1.52, -3.31], "O98": [3.15, 1.82, 1.93]}}, "change of HSE06's formation energy in a cell of twice the area, eV": 0.0, "higher_forms_without_the_electronic_search": {"r²SCAN": [{"eV_higher": 0.3, "net_spin_moment_mu_B": 1, "new_bonds_angstrom": {"O98–H291": 0.96}, "broken_bonds_angstrom": {"Si86–O98": 2.72}}, {"eV_higher": 0.59, "net_spin_moment_mu_B": 1, "new_bonds_angstrom": {"O102–H291": 0.98}, "broken_bonds_angstrom": {"Si90–O102": 2.83}}, {"eV_higher": 0.72, "net_spin_moment_mu_B": 1, "new_bonds_angstrom": {"O97–H291": 0.98}, "broken_bonds_angstrom": {"Si85–O97": 2.65}}, {"eV_higher": 0.86, "net_spin_moment_mu_B": 1, "new_bonds_angstrom": {"Si77–O97": 1.65, "Si254–H291": 1.46}, "broken_bonds_angstrom": {"Si77–Si85": 3.21, "O97–Si254": 4.12}}, {"eV_higher": 1.24, "net_spin_moment_mu_B": 1}]}}, {"charge": "−1", "formation_energy_eV": {"HSE06": 2.05, "HISS": 2.34, "r²SCAN": 1.73}, "in_HSE06": {"net_spin_moment_mu_B": 0, "atoms": [{"atom": "H291", "bonds_angstrom": {"Si85": 1.507}, "iao_charge": -0.17}], "new_bonds_angstrom": {"Si85–H291": 1.51}, "largest_move_of_a_host_atom_angstrom": {"within 5 Å": 0.42, "beyond": 0.14}, "localised_orbitals": [{"eV": 0.32, "spin": "both", "filling": 1.0, "share_on_the_near_atoms": 0.61, "largest_shares": {"Si77": 0.15, "Si92": 0.13, "Si85": 0.1, "H291": 0.09}}], "included_correction_for_periodic_images_eV": -0.01, "near_atoms_angstrom": {"Si85": [-0.46, 0.1, 0.9], "H291": [0.75, -0.78, 1.04], "Si77": [0.66, 0.41, -1.36], "O97": [-0.15, 0.72, 2.46], "Si93": [-1.98, -1.79, 0.77], "Si92": [-1.77, 2.13, 0.51], "Si76": [2.05, -1.46, -1.49], "Si66": [-0.47, 0.41, -3.39], "Si75": [2.21, 2.25, -1.39], "Si88": [-0.5, -3.57, 0.37], "O99": [3.07, -0.93, 1.85], "Si82": [-3.1, -1.63, -1.35], "Si87": [3.53, -1.32, 0.28], "O100": [0.85, -3.49, 1.37], "Si73": [0.81, -3.47, -1.56], "Si68": [-1.8, -1.54, -3.32], "O98": [3.17, 1.78, 1.93]}}, "change of HSE06's formation energy in a cell of twice the area, eV": 0.04, "higher_forms_without_the_electronic_search": {"r²SCAN": [{"eV_higher": 0.09, "net_spin_moment_mu_B": 0, "new_bonds_angstrom": {"Si85–H291": 1.51}}, {"eV_higher": 0.23, "net_spin_moment_mu_B": 0, "new_bonds_angstrom": {"O98–Hf275": 2.39, "O98–H291": 0.97}, "broken_bonds_angstrom": {"Si86–O98": 3.48}}, {"eV_higher": 0.34, "net_spin_moment_mu_B": 0, "new_bonds_angstrom": {"Si75–H291": 1.59}, "broken_bonds_angstrom": {"Si65–Si75": 2.76}}, {"eV_higher": 0.4, "net_spin_moment_mu_B": 0, "new_bonds_angstrom": {"Si77–H291": 1.56}}, {"eV_higher": 0.57, "net_spin_moment_mu_B": 0, "new_bonds_angstrom": {"Si136–H291": 1.79, "Hf275–H291": 2.02}}, {"eV_higher": 0.61, "net_spin_moment_mu_B": 0, "new_bonds_angstrom": {"Si90–H291": 1.55}}, {"eV_higher": 0.83, "net_spin_moment_mu_B": 0, "new_bonds_angstrom": {"Si77–O97": 1.64, "Si85–Si254": 2.49, "Si254–H291": 1.54}, "broken_bonds_angstrom": {"Si77–Si85": 3.25, "O97–Si254": 3.61}}]}}], "agreement_of_the_functionals": {"formation_energies_of_one_sign": "2 of 3"}, "run_times": ["r²SCAN relaxation in our DFT code, 37 runs (290 to 291 atoms): 149 to 1,685 s each on 16 vCPUs (AMD EPYC, AMD EPYC 9755, Intel Xeon).", "search of the defect's forms with the learned potential PET-MAD, 2 runs (291 atoms): 567 to 827 s each on 16 vCPUs (AMD EPYC).", "r²SCAN single point with a search for lower states in our DFT code, 4 runs (290 to 291 atoms): 184 to 388 s each on 32 vCPUs (AMD EPYC, AMD EPYC 9755).", "r²SCAN rough single points on the proposed forms in our DFT code, 6 runs (291 atoms): 155 to 1,039 s each on 16 vCPUs (AMD EPYC, Intel Xeon).", "relaxations with a learned potential, and not DFT, 6 runs (291 atoms): 7 to 10 s each on one shared H100.", "r²SCAN relaxation in our DFT code, 2 runs (291 atoms): 14 to 27 s each on one H100.", "HSE06 relaxation in our DFT code (290 atoms): 464 s on 32 vCPUs (AMD EPYC).", "HSE06 single point with a search for lower states in our DFT code (290 atoms): 86 s on one H200.", "HSE06 relaxation in our DFT code, 9 runs (291 to 581 atoms): 24 to 212 s each on one H100.", "HSE06 single point with a search for lower states in our DFT code, 5 runs (291 atoms): 64 to 73 s each on one H100.", "HISS single point with a search for lower states in our DFT code, 3 runs (291 atoms): 80 to 93 s each on one H100.", "HISS single point with a search for lower states in our DFT code (290 atoms): 100 s on one H200.", "TASK single point with a search for lower states in our DFT code, 3 runs (291 atoms): 20 s each on one H100.", "TASK single point with a search for lower states in our DFT code (290 atoms): 185 s on 32 vCPUs (AMD EPYC)."]}